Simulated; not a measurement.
{"formula": "LaIrO4", "space_group": "P2_1/c", "property": "magnetic ground state among collinear orders", "method": {"name": "r²SCAN", "program": "The DFT code, and the DFT code for spin–orbit coupling, in r²SCAN's locally collinear form", "known_error": "On oxides and halides that come out as metals without a U in our tests, it told rightly whether a magnet has a net moment or is an antiferromagnet in 25 of 44, and gave moments to 32 of 38 that have no magnetic order. Its competing phases and elements may have used one too. Put on one zero, their energies agreed within 0.13 meV per atom in nine of ten, but about one magnetic run in fifty ended in another state."}, "notes": ["The moments are spins alone, and a site's is that within a sphere whose radius is about 0.4 of its atom's shortest bond. That holds only a third to three quarters of a 4d or 5d ion's spin.", "A label such as O1 counts that element's sites, in the structure's order.", "The values with spin–orbit coupling rest on a further run, with no atom moved and the spins started along c. All the others leave it out.", "Without a U, r²SCAN can turn an insulating oxide or halide with moments into a metal.", "The magnetic orders were compared without spin–orbit coupling, which is strong on Ir, and can change which is lowest.", "r²SCAN can give a metal moments that are too large, or that the real one lacks, and can choose the wrong order."], "caution": "Some of these results are doubtful; see the notes after them.", "values": {"magnetic_order": "antiferromagnetic", "kind_of_order_is_decided_in_this_method": false, "net_moment_μB_per_formula_unit": 0.0, "site_moments_μB": {"Ir": [0.8, -0.8], "O1": [0.08, -0.08], "O2": [0.15, -0.15], "O3": [0.2, -0.2], "O4": [0.3, -0.3]}, "with_spin_orbit": {"sizes_of_spin_moments_μB": {"Ir": 0.67, "O": {"from": 0.06, "to": 0.26}}}, "without_it_on_the_same_k_points": {"sizes_of_spin_moments_μB": {"Ir": 0.81, "O": {"from": 0.08, "to": 0.3}}}, "list_of_orders": [{"order": "the ground state's order (spins opposed in none of the Ir–Ir pairs at 3.73 Å, none at 3.83 Å and all at 5.98 Å)", "energy_meV_per_magnetic_atom": -1.8}, {"order": "parallel spins", "energy_meV_per_magnetic_atom": 0}, {"order": "spins opposed in none of the Ir–Ir pairs at 3.73 Å, all at 3.83 Å and 1/3 at 5.98 Å", "energy_meV_per_magnetic_atom": 13.5}, {"order": "spins opposed in none of the Ir–Ir pairs at 3.73 Å, all at 3.83 Å and 2/3 at 5.98 Å", "energy_meV_per_magnetic_atom": 16.6}, {"order": "spins opposed in all of the Ir–Ir pairs at 3.73 Å, all at 3.83 Å and 1/3 at 5.98 Å (0.5 μB on Ir)", "energy_meV_per_magnetic_atom": 83}]}, "structure": {"cell": {"a": 7.6, "b": 5.599, "c": 7.652, "beta": 101.92}, "sites": [["La", "4e", 0.1662, 0.226, 0.4069], ["Ir", "4e", 0.335, 0.7299, 0.2046], ["O", "4e", 0.117, 0.5264, 0.1749], ["O", "4e", 0.1762, 0.5054, 0.6347], ["O", "4e", 0.3331, 0.6555, 0.9524], ["O", "4e", 0.4511, 0.0751, 0.7875]], "relaxed_in": "r²SCAN", "starting_structure": "a calculated one from the Alexandria database"}, "ground_state": {"method": "r²SCAN", "program": "The DFT code, and the DFT code for spin–orbit coupling, in r²SCAN's locally collinear form", "energy_above_hull_meV_per_atom": 37}, "notes_on_the_results": {"notes": ["By their coarse meshes of k-points, the list's energies can be several meV off.", "The magnetic order is undecided, since the lowest states are too close to rank with confidence. One of them has a net moment of 2.0 μB per formula unit, and the values are for another. Spins are parallel out to 5.59 Å, and opposed in all of the Ir–Ir pairs at 5.98 Å and in all at 6.19 Å. The spins form (100) layers 2.5 to 5.0 Å apart, two up and two down. The pairs that O bridges at over 140° are Ir–O–Ir at 3.73 Å (144°) and 3.83 Å (149°), all parallel.", "This is the lowest state found from 15 collinear starts. The list's distances and energies, per Ir, are from rougher runs with fewer k-points, on the structure relaxed from parallel spins. With the full k-points, and relaxed only where that promised a gain, this state lies 1.4 meV per Ir below parallel spins. Relaxing this order promised next to no gain, so its structure is the one to which the parallel start relaxed. The list leaves out further states, from +40 up.", "Spin–orbit coupling takes the ground state's density of states at the Fermi level from 0.25 to 0.33 per eV per atom.", "By the formula's charges, its Ir has four 5d electrons, and in an octahedron spin–orbit coupling usually leaves such an ion with no moment (J = 0). So the real crystal may well have no moments on Ir, and no order of them. In our tests K₂OsBr₆ and Ba₂YIrO₆ kept their moments even with the coupling, though both are really non-magnetic (Warzanowski et al., doi:10.1103/PhysRevB.108.125120, 2023; and Hammerath et al., arXiv:1707.06027, 2017).", "The run with the coupling was started afresh, and also from larger moments. The starts ended within 0.1 meV per atom of each other, and the first is given. The spins' common axis was held where it started, and another may be lower in energy.", "With spin–orbit coupling, Ir's spin density can point many ways within each atom, and r²SCAN has no unique form for that. The run with it takes the locally collinear form, which follows the spin's direction at each point. The gap and Ir's spin can depend strongly on that choice, and on the code. The projected form, which is the DFT code's default and takes only the spin along one axis, tends to give narrower gaps, and the multicollinear form wider ones. None is known to be the most accurate.", "The integral of the spin density's size, whatever its direction, is 1.70 μB per formula unit with the coupling and 2.00 without it."]}}